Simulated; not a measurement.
{"formula": "HgGa2S4", "space_group": "I-4", "property": "Seebeck coefficient against doping and temperature", "of": {"carriers": "electrons"}, "method": {"name": "Boltzmann equation at a constant relaxation time, on r²SCAN's bands with spin–orbit coupling", "program": "The DFT code and BoltzTraP2 26.3.1", "known_error": "In our only tests with gaps over 1 eV in r²SCAN, on three oxides and TiCoSb, whose gaps reach 2.2 eV, it fell short of all 14 measured coefficients, typically by a third."}, "notes": ["BoltzTraP2 interpolated the bands from 275 k-points that symmetry leaves distinct, and misses further points near the edges by about 1 meV.", "Each mass is that of one parabolic band with as many electrons and the same conductivity or Seebeck coefficient.", "The values without an axis are for grains of all orientations side by side.", "While one sign of carrier conducts, the coefficient depends on how the relaxation time changes with energy, and not on its length. The second set of values has scattering in proportion to the density of states, which in doped crystals missed measurements by more, nearly always falling short, and sometimes had the wrong sign.", "Doping only moves the Fermi level in the static crystal's bands, which is crude at 10²¹ per cm³. Phonon drag and polarons are left out, and whether the crystal can be so doped or so heated isn't calculated.", "The remaining notes are on the crystal's structure and ground state.", "The gap in r²SCAN is typically 20 to 30% too narrow, by our tests."], "caution": "Some of these results are doubtful; see the notes after them.", "values": {"net_doping_per_cm3": [1e+18, 1e+19, 1e+20, 1e+21], "seebeck_coefficient_microvolt_per_K": {"300 K": [-300, -126, -34, null], "600 K": [-392, -203, -69, null], "900 K": [-449, -257, -104, null]}, "seebeck_coefficient_with_scattering_by_density_of_states_microvolt_per_K": {"300 K": [-249, -87, -13, null], "600 K": [-336, -152, -28, null], "900 K": [-388, -197, -45, null]}, "seebeck_coefficient_by_axis_microvolt_per_K": {"a": {"300 K": [-300, -126, -34, null], "600 K": [-392, -203, -69, null], "900 K": [-449, -257, -105, null]}, "c": {"300 K": [-300, -126, -34, null], "600 K": [-392, -203, -68, null], "900 K": [-449, -256, -103, null]}}, "conductivity_over_relaxation_time_1e18_per_ohm_m_s": {"300 K": [0.12, 1.2, 9.5, null], "600 K": [0.12, 1.1, 9.2, null], "900 K": [0.11, 1.0, 8.9, null]}, "conductivity_over_relaxation_time_by_axis_1e18_per_ohm_m_s": {"a": {"300 K": [0.14, 1.3, 10, null], "600 K": [0.13, 1.2, 10, null], "900 K": [0.12, 1.2, 9.9, null]}, "c": {"300 K": [0.097, 0.93, 7.4, null], "600 K": [0.09, 0.88, 7.2, null], "900 K": [0.084, 0.82, 6.9, null]}}, "fermi_level_above_the_conduction_band_bottom_eV": {"300 K": [-0.02, 0.07, 0.31, null], "600 K": [-0.1, 0.03, 0.29, null], "900 K": [-0.21, -0.02, 0.27, null]}, "conductivity_mass_in_electron_masses": {"300 K": [0.23, 0.24, 0.3, null], "600 K": [0.24, 0.25, 0.3, null], "900 K": [0.26, 0.27, 0.32, null]}, "seebeck_mass_in_electron_masses": {"300 K": [0.22, 0.22, 0.25, null], "600 K": [0.23, 0.23, 0.25, null], "900 K": [0.24, 0.24, 0.27, null]}, "highest_power_factor_over_relaxation_time_1e10_W_per_m_K2_s": {"300 K": 1.9, "600 K": 5.2, "900 K": 13}, "doping_at_that_power_factor_per_cm3": {"300 K": 9e+18, "600 K": 3e+19, "900 K": 3e+20}, "seebeck_coefficient_at_that_power_factor_microvolt_per_K": {"300 K": -136, "600 K": -136, "900 K": -78}, "with_a_coefficient_of_at_least_100_microvolt_per_K": {"highest_power_factor_over_relaxation_time_1e10_W_per_m_K2_s": {"900 K": 9.7}, "doping_at_that_power_factor_per_cm3": {"900 K": 1e+20}, "seebeck_coefficient_at_that_power_factor_microvolt_per_K": {"900 K": -101}}, "gap_of_these_bands_eV": 2.04}, "structure": {"cell": {"a": 5.588, "c": 10.26}, "sites": [["Hg", "2a", 0, 0, 0], ["Ga", "2b", 0, 0, 0.5], ["Ga", "2c", 0, 0.5, 0.25], ["S", "8g", 0.2306, 0.2269, 0.6365]], "relaxed_in": "r²SCAN", "starting_structure": "a measured one from the Crystallography Open Database"}, "ground_state": {"method": "r²SCAN", "program": "dft", "energy_above_hull_meV_per_atom": 0, "magnetic_order": "none"}, "notes_on_the_results": {"notes": ["The bands have a gap of 2.04 eV, against a gap of 2.05 eV without spin–orbit coupling.", "Within 0.3 eV of their bottom, the conduction bands have minima at Γ (one valley).", "A null Seebeck coefficient at one doping is where the Fermi level would lie over 0.5 eV beyond the gap, which wasn't calculated.", "The highest power factor is sought among the dopings of 10¹⁷ to 10²¹ per cm³ that give the coefficient the carriers' own sign, and leave the Fermi level within 0.5 eV of the gap. At 900 K it is still rising at one of those limits. At 900 K its coefficient is under 100 μV/K in size, so the carriers' own conduction of heat would leave a poor thermoelectric.", "The remaining notes are on the crystal's structure and ground state.", "Learned potentials relaxed some other structures of this formula and put them higher, and DFT didn't calculate them, so one may still be lower."]}, "run_times": {"this_property": ["r²SCAN+SOC single point with band energies, 3 runs (7 atoms, 4×4×4 k-mesh): from 10 s (bands at 39 k-points) to 19 s (bands at 123 k-points) on 16 vCPUs (AMD EPYC), summing to 47 s.", "r²SCAN+SOC single point with band energies (7 atoms, 4×4×4 k-mesh, bands at 3 k-points): 15 s on 4 vCPUs (AMD EPYC).", "BoltzTraP2, band interpolation and Boltzmann transport (7 atoms, 12 bands, 275 irreducible k-points): 21 s on 4 vCPUs (AMD EPYC).", "BoltzTraP2, band interpolation and search for valleys (7 atoms, 12 bands, 275 irreducible k-points): 17 s on 4 vCPUs (AMD EPYC).", "Together these used 16 vCPU-minutes."]}}